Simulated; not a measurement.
{"step": "HCHO* → CH2* + O*", "face": "RhAl(110)", "about": "Part of a network of reactions for the thermal atomic layer deposition of RhAl on itself. The slab was cut from the crystal at rev-vdW-DF2's lattice (a = 2.990 Å), and is 6.4 Å thick, with its lowest 50% of atoms held and Al and Rh outermost. In rev-vdW-DF2 it had the lowest surface energy of 8 endings of 5 low-index faces that aren't polar, each in its smallest cell, at chemical potentials midway between those of the film's equilibria with its two neighbouring solids. In rev-vdW-DF2's tests of this slab with Cl, CO and an adatom, a finer k-mesh than the energies' moved an energy of adsorption by up to 0.04 eV (2.3%), a wider cell (where the site was the same) by 0.009 eV (0.5%), and more held layers by 0.06 eV (3.7%), where the percentages are of those energies' mean size.", "method": "Plane-wave PAW DFT in our DFT code. rev-vdW-DF2 made the structures and vibrations, from starts that learned potentials proposed, and r²SCAN+rVV10, optB88-vdW and RPBE are single points on those structures. optB88-vdW is close kin to rev-vdW-DF2, so their agreement shows little, and RPBE has no dispersion, so it binds large fragments too weakly. A star marks what is adsorbed. Each fragment is alone in its cell on a clean face, where a film that grows is crowded and rough. Energies are electronic, with no zero-point energy unless they say so. The slab is Al32Rh32, with its lowest 32 atoms held, in a cell of 1.01 nm² by 22.5 Å, with a dipole correction. Its k-mesh is 2×2 shifted for structures and 3×3 for energies, which are extrapolated from a Gaussian smearing of 0.2 eV. Each energy had a search for lower electronic states. rev-vdW-DF2's also tested for a magnet, and the other methods have spin only where it found one. Wavenumbers are with the slab held still, so by the reduced mass the stretch of a bond to one of its atoms is too low, by up to about half where that atom is much the lighter. Reactants and products are each at their lowest found, and apart, from runs that aren't among those timed here. Free molecules and solids were relaxed in rev-vdW-DF2 too, in cells and meshes of their own, and each method has one cutoff for them and the slab. Atoms count as bonded within 1.22 times the sum of their covalent radii plus 0.1 Å, and hollows of different stacking aren't told apart.", "search": "The learned potential PET-MAD began 18 scans and 40 guesses with the bonds half made, and refined the lowest, which it also tried at 24 other places. Another learned potential climbed from 32 copies of the lowest tops. DFT tried 1 of the lowest paths, and a lower one may exist. Moves between sites and conformers are taken to be faster than the step. One calculator jumped between all these structures, which is the likely cause of any warning on its trajectory's energy.", "known_errors": ["Against 15 barriers of small molecules on Ru, Rh, Ir and NiAl, derived from measurements (three are those of functionals that match molecular beams, one of them RPBE), the mean absolute error was 0.41 eV (46% of the mean size) in rev-vdW-DF2, 0.50 (55%) in r²SCAN+rVV10, 0.35 (39%) in optB88-vdW and 0.16 (18%) in RPBE. On average rev-vdW-DF2 put the 7 from the gas 0.56 eV (77%) too low, the 5 splittings on the surface 0.29 eV (31%) too low and the 3 recombinations 0.28 eV (22%) too high. In rev-vdW-DF2, 29 differences between them of over 0.2 eV (0.87 on average) were 58% off, and 86% had the right sign. So rev-vdW-DF2 missed our pass mark (0.2 eV and 25%, with differences under 50% off and 85% right in sign). RPBE met it. Trends between faces are barely tested. No measured case had a halogen, a precursor or a large ligand, or was on Mo or a silicide.", "A random 162 steps were searched again on PET-MAD alone, about three times as hard and from another seed. In rev-vdW-DF2 its top was over 0.1 eV lower (about 14% of a typical barrier) in 24, and that much higher in 11. Only 10 of the lower ones were converged saddles that lead to the products, and those were at most 0.5 eV lower.", "As a test of the program alone, VASP made r²SCAN+rVV10 single points on the same structures for 1099 steps of smaller fragments without spin. Its barriers differed from our DFT code's by a mean 0.004 eV (0.6% of their mean size), and by at most 0.03."], "outcome": "The top is a saddle that was converged on DFT's forces, with a negative curvature along its mode. DFT relaxations from its two sides gave the structures before and after it. Those could stop at 0.05 eV/Å, so either may be a shelf and no true minimum.", "top_above_the_reactants_eV": {"rev-vdW-DF2": 0.51, "r²SCAN+rVV10": 0.5, "optB88-vdW": 0.45, "RPBE": 0.58, "range": "0.13 eV, 25% of their mean size (0.06 eV without RPBE)"}, "top_above_the_free_molecule_eV": {"rev-vdW-DF2": -0.72, "r²SCAN+rVV10": -0.91, "optB88-vdW": -0.78, "RPBE": 0.11, "range": "1.02 eV, 162% of their mean size (0.19 eV without RPBE)", "signs": "differ, but only by RPBE's"}, "reaction_energy_eV": {"rev-vdW-DF2": -0.38, "r²SCAN+rVV10": -0.46, "optB88-vdW": -0.41, "RPBE": -0.31, "range": "0.15 eV, 38% of their mean size (0.08 eV without RPBE)", "signs": "agree"}, "rates": {"about": "By transition-state theory, at kT/h over the highest in free energy of the top and the two sides, with no tunnelling, diffusion or count of equivalent paths. Where two fragments meet, a constant is per site, and is to be multiplied by both coverages. The adsorbate's atoms vibrate harmonically on a rigid slab, with imaginary modes and those under 50 cm⁻¹ raised to that, which understates the entropy of what is loosely bound.", "°C": [200, 300, 400], "forward": {"rev-vdW-DF2_zero_point_change_to_the_top_eV": -0.08, "rev-vdW-DF2_prefactor_over_the_top_at_300_°C_per_s": "6.9e+12", "log10_rate_constant_per_s": {"rev-vdW-DF2": [8.1, 9.0, 9.6], "r²SCAN+rVV10": [8.3, 9.1, 9.7], "optB88-vdW": [8.7, 9.5, 10.1], "RPBE": [7.4, 8.4, 9.1], "range": [1.3, 1.1, 1.0], "range_without_RPBE": [0.6, 0.5, 0.5]}}, "backward": {"rev-vdW-DF2_zero_point_change_to_the_top_eV": 0.02, "rev-vdW-DF2_prefactor_over_the_top_at_300_°C_per_s": "5.6e+12", "log10_rate_constant_per_s": {"rev-vdW-DF2": [3.0, 4.7, 5.9], "r²SCAN+rVV10": [2.3, 4.2, 5.4], "optB88-vdW": [3.3, 4.9, 6.1], "RPBE": [3.0, 4.7, 5.9], "range": [1.0, 0.7, 0.7], "range_without_RPBE": [1.0, 0.7, 0.7]}}, "from_the_gas": {"about": "Of an ideal gas that is trapped at every collision, and then either leaves or takes this step, on 15 sites a nm².", "collisions_per_site_and_s_at_10_Pa": [15000.0, 13000.0, 12000.0], "log10_chance_per_collision": {"rev-vdW-DF2": [0.0, 0.0, 0.0], "r²SCAN+rVV10": [0.0, 0.0, 0.0], "optB88-vdW": [0.0, 0.0, 0.0], "RPBE": [-5.8, -5.5, -5.2], "range": [5.8, 5.5, 5.2], "range_without_RPBE": [0.0, 0.0, 0.0]}}}, "in_rev-vdW-DF2": {"apart": {"HCHO*": "C to 1 Rh; O to 1 Al and 1 Rh", "CH2*": "C to 1 Al and 2 Rh", "O*": "O to 2 Al and 1 Rh"}, "along_the_path": {"before": {"eV_against_the_top_on_the_structures_mesh": -0.4, "parting_C1–O4_Å": 1.49, "bonded": "C to 1 Rh; O to 2 Al"}, "top": {"eV_against_the_top_on_the_structures_mesh": 0.0, "parting_C1–O4_Å": 2.06, "bonded": "C to 1 Rh; O to 2 Al and 1 Rh"}, "after": {"eV_against_the_top_on_the_structures_mesh": -0.18, "parting_C1–O4_Å": 3.06, "bonded": "C to 1 Rh; O to 2 Al and 1 Rh"}}, "at_the_top": {"bonds_to_the_slab_Å": {"C1–Rh(s)": [1.97], "O4–Al(s)": [1.85, 1.85], "O4–Rh(s)": [2.31]}, "own_bonds_Å": {"C1–H2": 1.1, "C1–H3": 1.1}, "bader_charge_e": -1.44, "bader_charges_e": {"C1": -0.14, "H2": 0.05, "H3": 0.05, "O4": -1.4}, "work_function_eV": {"clean": 5.05, "with_it": 4.77}, "d_band_centre_of_the_bonded_atoms_when_clean_eV": -1.61, "largest_move_of_a_slab_atom_Å": 0.2, "wavenumbers_cm-1": "296i 174 217 423 428 542 620 688 959 1363 2972 3049", "structure_Å": "C1 0.00 0.00 1.76; H2 -0.61 -0.67 2.38; H3 0.43 0.80 2.38; O4 -1.60 1.13 1.11; Rh(s) 0.59 -0.42 -0.08; Al(s) -0.45 2.08 0.02; Al(s) -2.12 -0.27 0.02; Rh(s) -3.15 2.22 -0.20"}}, "notes": ["No barrier was sought between the gas and its adsorbed state."], "run_times": ["a search for a fragment's poses with the learned potential PET-MAD (68 atoms): 84 s on 16 vCPUs (AMD EPYC).", "a search for a step's saddles with the learned potential PET-MAD (68 atoms): 664 s on 16 vCPUs (Intel Xeon).", "rev-vdW-DF2 search for a saddle and its ends in our DFT code, with the learned potential PET-MAD choosing the steps (68 atoms): 280 s on 16 vCPUs (Intel Xeon).", "rev-vdW-DF2 relaxation of a slab in our DFT code (64 atoms): 21 s on 16 vCPUs (AMD EPYC).", "rev-vdW-DF2 single point on a slab in our DFT code, with a search for lower electronic states, 3 runs (64 to 68 atoms): 12 to 233 s each on 16 vCPUs (AMD EPYC, Intel Xeon).", "r²SCAN+rVV10 single point on a slab in our DFT code, with a search for lower electronic states, 2 runs (64 to 68 atoms): 55 to 78 s each on 16 vCPUs (AMD EPYC).", "optB88-vdW single point on a slab in our DFT code, with a search for lower electronic states, 2 runs (64 to 68 atoms): 19 to 93 s each on 16 vCPUs (AMD EPYC, Intel Xeon).", "RPBE single point on a slab in our DFT code, with a search for lower electronic states, 2 runs (64 to 68 atoms): 16 to 19 s each on 16 vCPUs (AMD EPYC).", "searches for saddles and their ends with a learned potential, and not DFT (68 atoms): 13 s on one shared H100.", "rev-vdW-DF2 force constants of an adsorbate by finite differences in our DFT code (68 atoms): 206 s on 16 vCPUs (AMD EPYC)."]}